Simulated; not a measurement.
{"material": "amorphous SiO₂/largely crystalline HfO₂ with an oxide layer of 75% Po and 25% Ta", "family": "dipole layers between amorphous silica and largely crystalline hafnia", "design": {"dopant": "Po", "codopant": "Ta", "share": 25}, "added_cations_1e14_per_cm2": {"Po": 5.44, "Ta": 1.81}, "method": "Learned potentials made this structure. NEP89 quenched the two films, and PET-MAD relaxed them, and then, with every mass set to 25 u, melted the middle of the stack at 5000 K, held it at 3200 K for 4.5 ps, cooled it to 1400 K in 9 ps and then to 100 K, and relaxed it. r²SCAN at 500 eV (PAW, Γ point, dipole correction) then relaxed it for up to 12 steps, towards 0.12 eV/Å. Atoms tagged 0 stayed where the potentials put them, and those tagged 2 moved as one body. The undoped stacks' and crystalline oxides' values were calculated beforehand in the DFT code, with the same PAW files. A threshold shift is the vacuum step of a blank, which is the same stack with a layer of HfO₂, less this stack's.", "check_against_measurements": "This method missed its check: for six elements, differences between mean shifts were 0.32 V off, where 0.25 was allowed and predicting no change gives 0.44. That supports a large change's direction, and not its size. The other quantities are unchecked. No measured shift was compared for Po.", "limits": "There is no silicon channel, gate metal or fixed charge, and the layer was put at the interface by hand. The potentials have no explicit long-range electrostatics. PET-MAD's energies favour large dipoles more than r²SCAN's do, so it probably exaggerates differences between layers. The slab's free faces can set its gap. The melt's height is fixed by an assumed volume for each oxide, which the added thickness mostly repeats.", "note": "This is one small glass. Its step scatters from glass to glass by 0.6 to 1.2 V, depending on the layer, so only the mean of many is a prediction. A state's shares are as the DFT code divides it among the atoms, and another division would give other shares.", "zero_of_the_shifts": "The blank only adds HfO₂ to HfO₂, which should shift nothing, yet its vacuum step lies 0.26 ± 0.05 V from that of the stack with no layer, for an unknown cause. So the zero of these shifts is unsure by about that much, and those from the blank were mostly more negative than the measured ones.", "threshold_shift_of_all_cells_V": {"mean": -0.857, "standard_error": 0.063, "cells": 126, "mean_from_the_stack_with_no_layer": -0.587}, "r2SCAN": {"vacuum_step_hafnia_less_silica_eV": -1.235, "slab_gap_eV": 3.188, "highest_filled_state_shares": {"O": 0.93, "Si": 0.01, "Hf": 0.01, "Ta": 0.0, "Po": 0.06}, "lowest_empty_state_shares": {"O": 0.47, "Si": 0.02, "Hf": 0.02, "Ta": 0.05, "Po": 0.44}, "threshold_shift_V": -0.392, "largest_force_left_eV_per_angstrom": 0.228, "dopants": {"Po": {"effective_coordination_number": 3.6, "oxygen_bond_angstrom": 2.073, "share_of_its_oxygens_on_Si": 0.27, "share_of_its_oxygens_on_Hf": 0.59}, "Ta": {"effective_coordination_number": 5.18, "oxygen_bond_angstrom": 1.958, "share_of_its_oxygens_on_Si": 0.36, "share_of_its_oxygens_on_Hf": 0.55}}, "Si_O_Si_bridges": 42, "oxygens_on_one_Si": 13, "O_O_bonds": 0}, "structure_from_the_learned_potentials": {"cell_angstrom": [10.5, 10.5, 30.0], "elements": "O O O Si O Si Si Si O O O O O O Si O Si Si O O O O O O Si O Si O O Si Si Si O Si O O O Si Si O O O O O O O O Si O O O Si O Si O O O O O O Si O Si O Si O Si O Si O Si O O O O O O O Hf O O O O O O Hf Hf Hf O Hf O Hf O O Hf O O O O O O O O O O Hf O O Hf O O O O Hf O Hf Hf O O O O Hf O Hf O O Hf O O O Hf Hf O O Hf Hf Hf Hf O Hf Hf O O Hf O O O O O O Ta Po O O Po O O O Po O O O Po Po O Po Ta O O", "tags": "1010001111111110011110001100010101011111001110111010111000000010011100001121121121221222111112221212112112221122111122222121122111112122222122211111111111111111111111111", "positions_angstrom": [[2.592, 10.232, 14.111], [4.009, 0.845, 6.009], [0.712, 1.104, 14.328], [4.506, 9.771, 6.124], [3.148, 3.468, 6.476], [2.521, 4.906, 7.072], [3.516, 4.713, 9.988], [8.41, 3.065, 9.263], [4.806, 10.307, 12.449], [2.436, 5.061, 13.156], [7.436, 10.427, 11.909], [2.006, 7.477, 12.723], [2.331, 3.923, 10.788], [8.611, 8.245, 12.881], [4.193, 10.0, 13.909], [4.399, 2.02, 8.369], [7.486, 9.611, 6.315], [5.454, 2.57, 9.482], [4.581, 8.482, 14.383], [1.687, 9.888, 11.871], [9.907, 10.444, 12.519], [7.993, 0.663, 6.174], [10.472, 0.589, 6.558], [8.596, 8.468, 5.901], [5.944, 0.145, 11.36], [10.457, 5.871, 12.473], [9.773, 7.464, 6.457], [3.448, 8.718, 5.412], [9.188, 4.302, 8.586], [0.926, 10.255, 13.293], [3.411, 1.947, 7.071], [1.239, 6.163, 13.399], [0.634, 7.739, 5.567], [0.408, 2.696, 14.307], [2.069, 1.305, 7.73], [0.937, 6.068, 15.016], [3.209, 2.59, 13.118], [8.773, 9.485, 11.831], [2.218, 3.629, 12.402], [6.837, 3.069, 8.847], [2.666, 6.396, 6.364], [0.243, 10.16, 8.954], [9.034, 8.906, 10.343], [4.835, 3.856, 10.184], [0.667, 3.175, 12.763], [9.349, 5.873, 6.384], [5.773, 9.679, 10.094], [2.049, 8.406, 11.351], [0.969, 7.905, 10.258], [8.902, 1.745, 8.452], [5.732, 1.601, 10.739], [9.834, 4.478, 7.098], [3.898, 6.055, 10.779], [8.79, 3.389, 16.243], [8.733, 3.093, 10.843], [1.863, 9.152, 7.253], [10.144, 7.732, 8.034], [6.03, 9.548, 5.542], [9.42, 3.087, 6.292], [0.948, 4.583, 7.246], [9.185, 1.55, 6.852], [3.348, 5.159, 8.43], [4.751, 7.4, 10.483], [7.209, 9.273, 7.878], [2.166, 7.961, 6.138], [4.841, 0.581, 14.942], [10.318, 8.646, 9.381], [5.674, 7.51, 11.85], [1.078, 0.036, 7.614], [4.611, 9.432, 7.721], [5.838, 8.989, 8.676], [5.655, 7.423, 9.064], [5.95, 8.278, 20.744], [3.09, 5.813, 16.598], [1.766, 4.379, 24.535], [3.529, 7.877, 21.501], [0.286, 1.084, 21.026], [4.205, 0.87, 24.585], [3.698, 7.558, 17.613], [0.24, 4.52, 20.82], [1.801, 2.633, 22.578], [7.432, 10.119, 18.601], [1.765, 0.879, 24.532], [7.018, 7.874, 24.536], [2.82, 0.323, 20.336], [5.642, 4.374, 23.062], [0.394, 4.376, 23.06], [8.311, 6.122, 24.16], [2.946, 4.45, 20.724], [4.226, 9.411, 20.422], [0.645, 7.591, 20.759], [4.376, 4.448, 17.674], [6.242, 4.126, 18.575], [4.208, 4.372, 24.586], [5.642, 0.872, 23.063], [9.455, 0.875, 24.588], [5.56, 6.42, 17.069], [1.803, 9.624, 22.578], [1.522, 3.376, 15.308], [9.458, 4.374, 24.585], [2.437, 8.518, 16.505], [8.446, 7.48, 20.462], [9.774, 2.627, 22.77], [6.619, 6.436, 14.435], [9.383, 3.015, 14.735], [8.309, 9.622, 24.161], [9.779, 9.627, 22.772], [4.526, 2.622, 22.772], [7.685, 9.298, 20.54], [0.747, 6.127, 18.265], [7.052, 6.125, 22.576], [9.777, 6.125, 22.766], [2.654, 8.328, 19.268], [3.414, 2.157, 15.128], [4.574, 3.425, 16.006], [9.597, 2.784, 20.517], [8.308, 2.624, 24.162], [4.527, 9.621, 22.77], [7.054, 9.619, 22.579], [7.017, 4.376, 24.532], [1.767, 7.873, 24.529], [2.56, 6.505, 20.562], [1.803, 6.121, 22.573], [1.378, 10.104, 16.262], [9.759, 10.16, 16.526], [4.528, 6.122, 22.769], [0.391, 0.878, 23.062], [9.514, 9.821, 19.841], [5.6, 0.652, 20.862], [4.338, 2.613, 19.009], [1.085, 9.74, 20.141], [6.081, 2.52, 20.145], [9.459, 7.872, 24.582], [6.786, 8.759, 16.221], [0.394, 7.873, 23.057], [5.646, 7.872, 23.062], [3.058, 6.121, 24.158], [3.057, 2.624, 24.161], [4.207, 7.871, 24.586], [9.85, 6.171, 19.774], [3.059, 9.621, 24.16], [7.051, 2.623, 22.579], [7.014, 0.873, 24.532], [9.359, 0.655, 18.229], [10.358, 2.337, 18.807], [10.032, 4.211, 16.908], [7.947, 1.867, 19.881], [2.338, 3.871, 17.932], [8.872, 7.364, 15.636], [3.504, 8.456, 10.624], [1.23, 5.08, 16.701], [6.026, 10.362, 17.11], [8.307, 2.044, 16.977], [4.819, 9.228, 18.295], [2.385, 2.765, 19.809], [7.942, 5.908, 10.842], [3.975, 6.109, 19.076], [2.597, 1.106, 16.55], [4.885, 6.666, 13.538], [0.408, 9.125, 14.452], [7.675, 4.571, 16.023], [8.194, 6.346, 18.127], [6.698, 5.786, 19.83], [8.658, 4.779, 12.165], [5.775, 4.271, 21.023], [8.784, 9.184, 14.78], [7.357, 6.406, 16.379], [8.414, 4.7, 20.21], [0.903, 10.369, 18.284]]}, "structure_after_r2SCAN": {"cell_angstrom": [10.5, 10.5, 30.0], "elements": "O O O Si O Si Si Si O O O O O O Si O Si Si O O O O O O Si O Si O O Si Si Si O Si O O O Si Si O O O O O O O O Si O O O Si O Si O O O O O O Si O Si O Si O Si O Si O Si O O O O O O O Hf O O O O O O Hf Hf Hf O Hf O Hf O O Hf O O O O O O O O O O Hf O O Hf O O O O Hf O Hf Hf O O O O Hf O Hf O O Hf O O O Hf Hf O O Hf Hf Hf Hf O Hf Hf O O Hf O O O O O O Ta Po O O Po O O O Po O O O Po Po O Po Ta O O", "tags": "1010001111111110011110001100010101011111001110111010111000000010011100001121121121221222111112221212112112221122111122222121122111112122222122211111111111111111111111111", "positions_angstrom": [[2.606, 10.352, 14.032], [4.009, 0.845, 6.009], [0.694, 1.185, 14.169], [4.506, 9.771, 6.124], [3.148, 3.468, 6.476], [2.521, 4.906, 7.072], [3.565, 4.724, 9.96], [8.379, 3.073, 9.233], [4.81, 10.334, 12.408], [2.448, 5.105, 13.013], [7.433, 10.474, 11.891], [2.08, 7.54, 12.649], [2.362, 3.908, 10.677], [8.601, 8.301, 12.808], [4.2, 10.089, 13.873], [4.399, 2.02, 8.369], [7.486, 9.611, 6.315], [5.465, 2.594, 9.444], [4.562, 8.58, 14.41], [1.742, 9.955, 11.784], [9.924, 10.476, 12.37], [7.993, 0.663, 6.174], [10.472, 0.589, 6.558], [8.596, 8.468, 5.901], [5.946, 0.183, 11.324], [10.476, 5.962, 12.35], [9.773, 7.464, 6.457], [3.448, 8.718, 5.412], [9.188, 4.302, 8.586], [0.925, 10.323, 13.166], [3.411, 1.947, 7.071], [1.27, 6.227, 13.26], [0.634, 7.739, 5.567], [0.416, 2.782, 14.144], [2.069, 1.305, 7.73], [0.979, 6.167, 14.869], [3.228, 2.631, 12.998], [8.754, 9.517, 11.747], [2.233, 3.662, 12.282], [6.827, 3.058, 8.743], [2.666, 6.396, 6.364], [0.243, 10.16, 8.954], [8.968, 8.931, 10.26], [4.91, 3.909, 10.158], [0.677, 3.233, 12.603], [9.349, 5.873, 6.384], [5.78, 9.697, 10.082], [2.064, 8.46, 11.276], [0.928, 7.933, 10.262], [8.902, 1.745, 8.452], [5.748, 1.638, 10.708], [9.834, 4.478, 7.098], [3.899, 6.061, 10.777], [8.825, 3.524, 16.067], [8.592, 3.16, 10.833], [1.863, 9.152, 7.253], [10.144, 7.732, 8.034], [6.03, 9.548, 5.542], [9.42, 3.087, 6.292], [0.948, 4.583, 7.246], [9.185, 1.55, 6.852], [3.348, 5.159, 8.43], [4.739, 7.407, 10.463], [7.209, 9.273, 7.878], [2.166, 7.961, 6.138], [4.87, 0.698, 14.868], [10.287, 8.656, 9.362], [5.616, 7.553, 11.852], [1.078, 0.036, 7.614], [4.611, 9.432, 7.721], [5.838, 8.989, 8.676], [5.655, 7.423, 9.064], [6.008, 8.424, 20.489], [3.153, 5.963, 16.409], [1.841, 4.546, 24.294], [3.598, 8.04, 21.277], [0.378, 1.264, 20.784], [4.28, 1.037, 24.344], [3.746, 7.737, 17.394], [0.314, 4.679, 20.607], [1.876, 2.799, 22.338], [7.489, 10.273, 18.393], [1.84, 1.046, 24.291], [7.093, 8.04, 24.295], [2.893, 0.505, 20.115], [5.718, 4.54, 22.821], [0.47, 4.542, 22.819], [8.386, 6.289, 23.919], [2.986, 4.599, 20.421], [4.288, 9.581, 20.198], [0.697, 7.749, 20.541], [4.42, 4.593, 17.536], [6.305, 4.304, 18.372], [4.283, 4.539, 24.345], [5.718, 1.038, 22.822], [9.531, 1.042, 24.347], [5.629, 6.625, 16.862], [1.878, 9.79, 22.337], [1.534, 3.46, 15.141], [9.534, 4.541, 24.344], [2.39, 8.641, 16.365], [8.474, 7.634, 20.234], [9.849, 2.794, 22.529], [6.669, 6.579, 14.287], [9.399, 3.121, 14.566], [8.384, 9.789, 23.92], [9.854, 9.794, 22.531], [4.601, 2.789, 22.531], [7.736, 9.477, 20.309], [0.828, 6.25, 18.112], [7.128, 6.291, 22.336], [9.852, 6.291, 22.526], [2.71, 8.492, 19.063], [3.44, 2.304, 15.015], [4.616, 3.586, 15.849], [9.634, 2.978, 20.317], [8.383, 2.791, 23.922], [4.603, 9.788, 22.529], [7.129, 9.785, 22.338], [7.093, 4.543, 24.292], [1.842, 8.04, 24.288], [2.624, 6.66, 20.341], [1.879, 6.288, 22.332], [1.388, 10.25, 16.102], [9.769, 10.35, 16.348], [4.603, 6.288, 22.529], [0.467, 1.044, 22.821], [9.576, 9.975, 19.672], [5.693, 0.812, 20.616], [4.38, 2.752, 18.832], [1.146, 9.895, 19.945], [6.152, 2.717, 19.908], [9.534, 8.039, 24.341], [6.844, 9.056, 15.984], [0.47, 8.04, 22.816], [5.721, 8.038, 22.822], [3.134, 6.288, 23.917], [3.133, 2.79, 23.92], [4.283, 8.038, 24.345], [9.896, 6.327, 19.597], [3.134, 9.787, 23.919], [7.126, 2.789, 22.339], [7.09, 1.039, 24.292], [9.412, 0.834, 18.071], [10.433, 2.538, 18.622], [10.057, 4.374, 16.714], [8.024, 2.02, 19.654], [2.378, 3.979, 17.716], [8.913, 7.498, 15.541], [3.493, 8.47, 10.512], [1.286, 5.199, 16.549], [6.095, 10.601, 16.929], [8.334, 2.193, 16.817], [4.849, 9.445, 18.032], [2.41, 2.878, 19.608], [7.981, 6.051, 10.666], [4.08, 6.305, 18.869], [2.63, 1.242, 16.416], [4.864, 6.783, 13.559], [0.435, 9.205, 14.321], [7.68, 4.663, 15.825], [8.248, 6.452, 17.96], [6.772, 5.977, 19.663], [8.657, 4.943, 12.01], [5.811, 4.455, 20.794], [8.808, 9.29, 14.663], [7.412, 6.49, 16.214], [8.454, 4.854, 20.04], [0.942, 10.559, 18.114]]}, "run_times": ["melt and quench of 2 cells with the learned potential PET-MAD, 64 runs (169 atoms): 2,143 to 4,948 s each on 4 vCPUs (AMD EPYC, Intel Xeon).", "r²SCAN relaxation, 128 runs (169 atoms): 543 to 2,041 s each on 16 vCPUs (AMD EPYC, Intel Xeon).", "HSE06 single point, 4 runs (169 atoms): 779 to 1,603 s each on 16 vCPUs (AMD EPYC)."]}